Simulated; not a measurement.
{"step": "cyclo[C(CH2CH3)(SiI3)CHCHCHCH]* → cyclo[C(CH2CH3)(SiI2)CHCHCHCH]* + I*", "face": "CoSi₂(110)", "about": "Part of a network of reactions for the thermal atomic layer deposition of CoSi2 on itself. The slab was cut from the crystal at rev-vdW-DF2's lattice (a = 5.349 Å), and is 7.6 Å thick, with its lowest 60% of atoms held and Co and Si outermost. In rev-vdW-DF2 its surface energy is 16% above that of the lowest face that was tried, (111), at chemical potentials midway between those of the film's equilibria with its two neighbouring solids. In rev-vdW-DF2's tests of this slab with Cl, CO and an adatom, a finer k-mesh than the energies' moved an energy of adsorption by up to 0.03 eV (1.8%), a wider cell (where the site was the same) by 0.02 eV (1.3%), and more held layers by 0.03 eV (1.8%), where the percentages are of those energies' mean size.", "method": "Plane-wave PAW DFT in our DFT code. rev-vdW-DF2 made the structures and vibrations, from starts that learned potentials proposed, and r²SCAN+rVV10, optB88-vdW and RPBE are single points on those structures. optB88-vdW is close kin to rev-vdW-DF2, so their agreement shows little, and RPBE has no dispersion, so it binds large fragments too weakly. A star marks what is adsorbed. Each fragment is alone in its cell on a clean face, where a film that grows is crowded and rough. Energies are electronic, with no zero-point energy unless they say so. The slab is Co40Si80, with its lowest 72 atoms held, in a cell of 1.62 nm² by 27.5 Å, with a dipole correction. Its k-mesh is 2×2 shifted for structures and 2×2 shifted for energies, which are extrapolated from a Gaussian smearing of 0.2 eV. Each energy had a search for lower electronic states. rev-vdW-DF2's also tested for a magnet, and the other methods have spin only where it found one. Wavenumbers are with the slab held still, so by the reduced mass the stretch of a bond to one of its atoms is too low, by up to about half where that atom is much the lighter. Reactants and products are each at their lowest found, and apart, from runs that aren't among those timed here. For a metal complex that any cycle doses, a whole silane, H2, O2, O3 and N2O, that is only among the forms in which it lands from the gas. Free molecules and solids were relaxed in rev-vdW-DF2 too, in cells and meshes of their own, and each method has one cutoff for them and the slab. Atoms count as bonded within 1.22 times the sum of their covalent radii plus 0.1 Å, and hollows of different stacking aren't told apart.", "search": "The learned potential PET-MAD began 18 scans and 40 guesses with the bonds half made, and refined the lowest, which it also tried at 24 other places. Another learned potential climbed from 32 copies of the lowest tops. DFT tried 3 of the lowest paths, and a lower one may exist. Moves between sites and conformers are taken to be faster than the step. One calculator jumped between all these structures, which is the likely cause of any warning on its trajectory's energy.", "known_errors": ["Against 15 barriers of small molecules on Ru, Rh, Ir and NiAl, derived from measurements (three are those of functionals that match molecular beams, one of them RPBE), the mean absolute error was 0.41 eV (46% of the mean size) in rev-vdW-DF2, 0.50 (55%) in r²SCAN+rVV10, 0.35 (39%) in optB88-vdW and 0.16 (18%) in RPBE. On average rev-vdW-DF2 put the 7 from the gas 0.56 eV (77%) too low, the 5 splittings on the surface 0.29 eV (31%) too low and the 3 recombinations 0.28 eV (22%) too high. In rev-vdW-DF2, 29 differences between them of over 0.2 eV (0.87 on average) were 58% off, and 86% had the right sign. So rev-vdW-DF2 missed our pass mark (0.2 eV and 25%, with differences under 50% off and 85% right in sign). RPBE met it. Trends between faces are barely tested. No measured case had a halogen, a precursor or a large ligand, or was on Mo or a silicide.", "A random 162 steps were searched again on PET-MAD alone, about three times as hard and from another seed. In rev-vdW-DF2 its top was over 0.1 eV lower (about 14% of a typical barrier) in 24, and that much higher in 11. Only 10 of the lower ones were converged saddles that lead to the products, and those were at most 0.5 eV lower.", "As a test of the program alone, VASP made r²SCAN+rVV10 single points on the same structures for 1099 steps of smaller fragments without spin. Its barriers differed from our DFT code's by a mean 0.004 eV (0.6% of their mean size), and by at most 0.03."], "outcome": "The top is a saddle that was converged on DFT's forces, with a negative curvature along its mode. DFT relaxations from its two sides gave the structures before and after it. Those could stop at 0.05 eV/Å, so either may be a shelf and no true minimum.", "top_above_the_reactants_eV": {"rev-vdW-DF2": 0.24, "r²SCAN+rVV10": 0.27, "optB88-vdW": 0.33, "RPBE": 0.42, "range": "0.18 eV, 57% of their mean size (0.09 eV without RPBE)"}, "top_above_the_free_molecule_eV": {"rev-vdW-DF2": -0.98, "r²SCAN+rVV10": -1.04, "optB88-vdW": -1.01, "RPBE": 0.52, "range": "1.56 eV, 176% of their mean size (0.06 eV without RPBE)", "signs": "differ, but only by RPBE's"}, "reaction_energy_eV": {"rev-vdW-DF2": -1.95, "r²SCAN+rVV10": -2.43, "optB88-vdW": -1.65, "RPBE": -0.89, "range": "1.54 eV, 89% of their mean size (0.78 eV without RPBE)", "signs": "agree"}, "rates": {"about": "By transition-state theory, at kT/h over the highest in free energy of the top and the two sides, with no tunnelling, diffusion or count of equivalent paths. Where two fragments meet, a constant is per site, and is to be multiplied by both coverages. The adsorbate's atoms vibrate harmonically on a rigid slab, with imaginary modes and those under 50 cm⁻¹ raised to that, which understates the entropy of what is loosely bound.", "°C": [200, 300, 400], "forward": {"rev-vdW-DF2_zero_point_change_to_the_top_eV": -0.03, "rev-vdW-DF2_prefactor_over_the_top_at_300_°C_per_s": "1.0e+13", "log10_rate_constant_per_s": {"rev-vdW-DF2": [10.7, 11.1, 11.4], "r²SCAN+rVV10": [10.4, 10.9, 11.3], "optB88-vdW": [9.8, 10.4, 10.8], "RPBE": [8.8, 9.6, 10.1], "range": [1.9, 1.5, 1.3], "range_without_RPBE": [0.9, 0.7, 0.6]}}, "backward": {"rev-vdW-DF2_zero_point_change_to_the_top_eV": -0.02, "rev-vdW-DF2_prefactor_over_the_top_at_300_°C_per_s": "5.3e+14", "log10_rate_constant_per_s": {"rev-vdW-DF2": [-8.6, -4.4, -1.5], "r²SCAN+rVV10": [-14.0, -8.9, -5.3], "optB88-vdW": [-6.3, -2.5, 0.1], "RPBE": [0.9, 3.4, 5.2], "range": [14.9, 12.3, 10.5], "range_without_RPBE": [7.7, 6.4, 5.4]}}, "from_the_gas": {"about": "Of an ideal gas that is trapped at every collision, and then either leaves or takes this step, on 15 sites a nm².", "collisions_per_site_and_s_at_10_Pa": [3600.0, 3300.0, 3000.0], "log10_chance_per_collision": {"rev-vdW-DF2": [0.0, 0.0, 0.0], "r²SCAN+rVV10": [0.0, 0.0, 0.0], "optB88-vdW": [0.0, 0.0, 0.0], "RPBE": [-11.5, -10.4, -9.5], "range": [11.5, 10.4, 9.5], "range_without_RPBE": [0.0, 0.0, 0.0]}}}, "in_rev-vdW-DF2": {"apart": {"cyclo[C(CH2CH3)(SiI3)CHCHCHCH]*": "I to 1 Co (×2)", "cyclo[C(CH2CH3)(SiI2)CHCHCHCH]*": "Si to 1 Co; I to 1 Si; C to 1 Si (×2); C to 1 Co (×2)", "I*": "I to 1 Co and 1 Si"}, "along_the_path": {"before": {"eV_against_the_top_on_the_structures_mesh": -0.21, "parting_Si9–I11_Å": 2.49, "bonded": "I to 1 Co (×2)"}, "top": {"eV_against_the_top_on_the_structures_mesh": 0.0, "parting_Si9–I11_Å": 2.81, "bonded": "I to 1 Co (×2); I to 1 Si"}, "after": {"eV_against_the_top_on_the_structures_mesh": -1.47, "parting_Si9–I11_Å": 4.52, "bonded": "Si to 1 Co and 1 Si; I to 1 Co; I to 1 Co and 1 Si (×2)"}}, "at_the_top": {"bonds_to_the_slab_Å": {"I10–Co(s)": [2.66], "I11–Si(s)": [2.78], "I12–Co(s)": [2.66]}, "own_bonds_Å": {"C1–C5": 1.53, "C5–C8": 1.53, "C8–Si9": 1.98, "Si9–I10": 2.61, "Si9–I11": 2.81, "Si9–I12": 2.6, "C8–C13": 1.49, "C13–C15": 1.37, "C15–C17": 1.44, "C8–C19": 1.48, "C17–C19": 1.37}, "bader_charge_e": -0.12, "bader_charges_e": {"C1": 0.04, "C5": 0.06, "C8": -0.54, "Si9": 1.18, "I10": -0.29, "I11": -0.25, "I12": -0.25, "C13": -0.09, "C15": -0.03, "C17": -0.03, "C19": -0.07}, "work_function_eV": {"clean": 5.1, "with_it": 4.24}, "d_band_centre_of_the_bonded_atoms_when_clean_eV": -1.15, "largest_move_of_a_slab_atom_Å": 0.23, "wavenumbers_cm-1": "57i 13 23 31 34 37 45 60 64 69 81 85 93 103 117 137 156 202 263 293 321 345 414 573 587 708 715 757 771 811 852 895 909 947 1002 1014 1049 1057 1071 1175 1187 1264 1303 1307 1361 1380 1412 1435 1441 1455 1520 2927 2953 2966 3020 3023 3110 3117 3128 3137", "structure_Å": "C1 0.00 0.00 7.47; H2 0.89 -0.41 7.97; H3 -0.18 1.01 7.87; H4 -0.86 -0.63 7.72; C5 0.21 0.04 5.95; H6 0.35 -0.98 5.57; H7 -0.70 0.43 5.46; C8 1.41 0.90 5.57; Si9 1.50 1.00 3.59; I10 1.76 -1.44 2.71; I11 -0.89 1.65 2.28; I12 3.68 2.16 2.78; C13 1.40 2.35 5.87; H14 0.53 2.99 5.74; C15 2.64 2.73 6.30; H16 2.96 3.74 6.55; C17 3.50 1.56 6.34; H18 4.55 1.57 6.62; C19 2.78 0.47 5.92; H20 3.13 -0.56 5.84; Co(s) 1.48 -1.05 0.10; Si(s) -0.87 2.98 -0.17; Co(s) 3.61 2.06 0.12"}}, "notes": ["cyclo[C(CH2CH3)(SiI3)CHCHCHCH]* is taken as it lands from the gas, with no full bond from its Si to the slab. A form with one may be much lower, and may be the one in which it lands on another face.", "Whatever has over nine atoms other than H is in a wider cell than the rest. Each energy is taken against its own cell's clean slab.", "Past the top further bonds part, to give cyclo[C(CH2CH3)(SiI)CHCHCHCH]* + 2 I*, so the path doesn't end at the equation's products, and any backward rate follows only from detailed balance.", "In RPBE the reactant lies above the free molecule at this structure, so that method's rates here mean little."], "run_times": ["a search for a fragment's poses with the learned potential PET-MAD (140 atoms): 2,363 s on 16 vCPUs (Intel Xeon).", "a search for a step's saddles with the learned potential PET-MAD (140 atoms): 4,415 s on 16 vCPUs (Intel Xeon).", "rev-vdW-DF2 search for a saddle and its ends in our DFT code, with the learned potential PET-MAD choosing the steps, 2 runs (140 atoms): 1,586 to 1,601 s each on 16 vCPUs (AMD EPYC, Intel Xeon).", "rev-vdW-DF2 relaxation of a slab in our DFT code (120 atoms): 55 s on 16 vCPUs (AMD EPYC).", "rev-vdW-DF2 single point on a slab in our DFT code, with a search for lower electronic states, 3 runs (120 to 140 atoms): 70 to 842 s each on 16 vCPUs (AMD EPYC, Intel Xeon).", "r²SCAN+rVV10 single point on a slab in our DFT code, with a search for lower electronic states, 2 runs (120 to 140 atoms): 239 to 289 s each on 16 vCPUs (AMD EPYC).", "optB88-vdW single point on a slab in our DFT code, with a search for lower electronic states, 2 runs (120 to 140 atoms): 33 to 80 s each on 16 vCPUs (AMD EPYC, Intel Xeon).", "RPBE single point on a slab in our DFT code, with a search for lower electronic states, 2 runs (120 to 140 atoms): 44 to 49 s each on 16 vCPUs (AMD EPYC).", "searches for saddles and their ends with a learned potential, and not DFT (140 atoms): 46 s on one shared H100.", "rev-vdW-DF2 force constants of an adsorbate by finite differences in our DFT code, 4 runs (140 atoms): 954 to 3,575 s each on 16 vCPUs (AMD EPYC, Intel Xeon)."]}